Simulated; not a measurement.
{"formula": "SrTi2O5", "space_group": "C2", "property": "relaxed structure and formation energy", "method": {"name": "r²SCAN", "program": "dft", "known_error": "On oxides and halides in our tests, it missed measured formation enthalpies by 0.07 eV per atom and volumes by 1% on average. Its competing phases and elements may have used one too. Put on one zero, their energies agreed within 0.13 meV per atom in nine of ten, but about one magnetic run in fifty ended in another state."}, "notes": ["A learned potential took the relaxation's first steps, and DFT finished it. No distortion of lower symmetry was looked for, except any that an order of spins or orbitals brings, so the crystal may be unstable against one.", "The hull is built from a list of measured and predicted phases of these elements, in the same method. Most of those were relaxed by a learned potential and then loosely by DFT, which in a few left the potential's cell as it was.", "In our tests the cohesive energies of 22 transition metals missed by 0.4 eV per atom on average, and a compound carries its elements' errors in proportion.", "A label such as Sr1 counts that element's sites, in the structure's order.", "The formation energy is relative to fcc Sr (ferromagnetic in r²SCAN, unlike the real metal; the moments lower that metal by about 8 meV per Sr atom), ω-Ti (lower in r²SCAN than its usual form) and O₂ molecules.", "The gap in r²SCAN is typically 20 to 30% too narrow, by our tests."], "values": {"formation_energy_eV_per_atom": -3.394, "energy_above_hull_meV_per_atom": 11, "cohesive_energy_eV_per_atom": 6.57, "band_gap_eV": 2.45, "gap_is_direct": false, "least_direct_gap_eV": 3.05, "density_g_per_cm3": 4.47, "volume_Å3_per_atom": 12.22, "magnetic_order": "none", "dimensions_of_bonding": 3, "is_polar": true, "nearest_neighbours_Å": {"Ti–O": 1.75, "Sr–O": 2.52}, "neighbours": {"Sr1": "12 O at 2.62 to 2.96 Å [SrO₁₂ cuboctahedron]", "Sr2": "9 O at 2.52 to 3.18 Å [1 more O at 3.29 Å]", "Ti1 and Ti3": "6 O at 1.80 to 2.17 Å [TiO₆ octahedron, uneven bonds, angles 77 to 111°]", "Ti2": "6 O (5 at 1.75 to 2.07 and 1 at 2.45 Å) [TiO₆ octahedron, uneven bonds, angles 74 to 104°]", "O1": "2 Ti at 1.92 Å (172° apart) and 4 Sr (2 at 3.01 and 2 at 3.07 Å)", "O2": "2 Ti at 1.80 and 2.06 Å (177° apart) and 3 Sr (1 at 2.87, 1 at 2.89 and 1 at 3.18 Å)", "O3": "2 Ti at 1.84 and 1.92 Å (150° apart) and 2 Sr at 2.62 and 2.67 Å", "O4": "3 Ti (1 at 1.81, 1 at 2.14 and 1 at 2.45 Å, the nearest two 94° apart) and 2 Sr at 2.82 and 2.84 Å", "O5": "2 Ti at 1.81 and 2.01 Å (99° apart) and 2 Sr at 2.52 and 2.54 Å", "O6": "3 Ti (2 at 1.97 and 1 at 2.11 Å) and 1 Sr at 2.96 Å", "O7": "1 Ti at 1.75 Å and 3 Sr (1 at 2.52, 1 at 2.54 and 1 at 2.61 Å)", "O8": "4 Ti at 1.99 to 2.17 Å"}, "shortest_distances_of_other_pairs_Å": {"Ti–Ti": 2.9, "Sr–Ti": 3.38, "Sr–Sr": 3.87}, "lowest_mixture_of_other_formulas": [{"formula": "SrTiO3", "space_group": "I4/mcm", "share_of_atoms": 0.625, "formation_energy_eV_per_atom": -3.454, "structure_is_from": "the Materials Project"}, {"formula": "TiO2", "space_group": "I4_1/amd", "share_of_atoms": 0.375, "formation_energy_eV_per_atom": -3.326, "structure_is_from": "the Materials Project"}], "energy_above_that_mixture_meV_per_atom": 11}, "measured": ["Measured on SrTi2O5 (Cmm2): volume 24.65 Å³/atom (diffraction)."], "structure": {"cell": {"a": 16.694, "b": 3.867, "c": 9.293, "beta": 102.14}, "sites": [["Sr", "2a", 0, 0, 0], ["Sr", "4c", 0.1409, 0.0014, 0.5013], ["Ti", "4c", 0.0384, 0.5237, 0.7088], ["Ti", "4c", 0.162, 0.4955, 0.1957], ["Ti", "4c", 0.2068, 0.4926, 0.8715], ["O", "2b", 0, 0.4898, 0.5], ["O", "4c", 0.0356, 0.9899, 0.7093], ["O", "4c", 0.0512, 0.4913, 0.1911], ["O", "4c", 0.1095, 0.4956, 0.9291], ["O", "4c", 0.154, 0.4966, 0.6804], ["O", "4c", 0.1725, 0.9949, 0.1638], ["O", "4c", 0.202, 0.498, 0.3851], ["O", "4c", 0.2356, 0.9942, 0.8964]], "relaxed_in": "r²SCAN", "before_relaxation": {"source": "a guess, made by putting other elements into another crystal's structure, and relaxing or resizing it with learned potentials", "space_group": "C2", "cell": {"a": 16.668, "b": 3.861, "c": 9.322, "beta": 102.38}, "sites": [["Sr", "2a", 0, 0, 0], ["Sr", "4c", 0.14, 0.0014, 0.5016], ["Ti", "4c", 0.038, 0.5241, 0.7085], ["Ti", "4c", 0.1628, 0.4959, 0.1974], ["Ti", "4c", 0.2063, 0.4929, 0.872], ["O", "2b", 0, 0.4907, 0.5], ["O", "4c", 0.0355, 0.991, 0.7084], ["O", "4c", 0.0519, 0.4914, 0.1932], ["O", "4c", 0.109, 0.4957, 0.9286], ["O", "4c", 0.154, 0.4965, 0.6814], ["O", "4c", 0.1723, 0.9948, 0.1636], ["O", "4c", 0.2027, 0.4979, 0.3859], ["O", "4c", 0.2355, 0.9941, 0.8963]]}}, "notes_on_the_results": {"notes": ["Through its 12 O, Sr1 shares faces with 2 Sr and 8 Ti, and corners with 4 Sr and 6 Ti. Through its 9 O, Sr2 shares faces with 3 Sr and 2 Ti, edges with 2 Sr and 2 Ti, and corners with 4 Sr and 5 Ti. Through its 6 O, Ti1 shares faces with 4 Sr, edges with 2 Sr and 1 Ti, and corners with 5 Ti (Ti–O–Ti 150 to 177°). Through its 6 O, Ti2 shares faces with 2 Sr, edges with 3 Ti, and corners with 3 Sr and 4 Ti (Ti–O–Ti 150 to 167°). Through its 6 O, Ti3 shares edges with 6 Ti, and corners with 5 Sr and 2 Ti (Ti–O–Ti 152°).", "The TiO₂ in the mixture lies 14 meV per atom below its usual form, which is in space group P4_2/mnm (COD 9001681).", "Another structure of this formula, one built by analogy in space group Pmmn, lies 5 meV per atom above the crystal, which counts as a tie, and its volume is about 12% larger.", "The relaxed crystal is itself among the listed phases, one built by analogy with a form of BaTi₂O₅.", "No moments survive from a start with parallel spins.", "The band gap is indirect, from the zone-boundary point k = (0.5, 0.5, −0.5) to the zone-boundary point k = (1, 0, −0.5). The least direct gap lies at the zone-boundary point k = (1, 0, −0.5). Here k is in the reciprocal axes of the conventional cell."]}, "run_times": {"relaxation_and_ground_state": ["The learned potential PET-MAD, first guess at the structure, which DFT may not use (24 atoms): 19 s on 4 vCPUs (AMD EPYC).", "r²SCAN single point (24 atoms, 36 k-points, spin-polarised): 31 s on 4 vCPUs (AMD EPYC).", "r²SCAN relaxation, 2 runs (24 atoms): 15 s (36 k-points, 8 steps) and 23 s (144 k-points, 2 steps) on 16 vCPUs (AMD EPYC).", "r²SCAN single point with band energies (24 atoms, 36 k-points, bands at 62 k-points): 15 s on 16 vCPUs (AMD EPYC).", "r²SCAN single point with band energies (24 atoms, 36 k-points, bands at 12 k-points): 17 s on 4 vCPUs (AMD EPYC).", "Together these used 19 vCPU-minutes."]}}